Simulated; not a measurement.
{"formula": "SrGaTaO5", "space_group": "C2/c", "property": "effective masses", "method": {"name": "r²SCAN without spin–orbit coupling or phonons, as the bare bands' conductivity masses, averaged over each edge's carriers at 300 K", "program": "The DFT code and BoltzTraP2 26.3.1", "known_error": "We have no test on bands as narrow as its holes', whose masses depend strongly on the functional, and whose real carriers often hop as small polarons, while in our tests the electrons' masses of 12 semiconductors were 8% off HSE06's."}, "notes": ["A carrier's mass is the harmonic mean over directions.", "The distance to the next band is the least at one k-point, among the states within 0.1 eV of the edge.", "Spin–orbit coupling on its heavy atoms can change the masses markedly.", "Coordinates of k are in the reciprocal axes of the conventional cell.", "The remaining notes are on the crystal's structure and ground state.", "In a wide-gap oxide of Ti, V, Nb, Ta, Mo or W, the gap in r²SCAN is typically 0 to 15% below the measured edge of absorption, by our tests."], "values": {"electron_mass_mₑ": 0.86, "electron_masses_by_direction_mₑ": {"at 11° from c": 0.59, "along b": 1.0, "at 11° from the normal to the bc plane": 1.2}, "electron_density_of_states_mass_mₑ": 0.84, "effective_density_of_conduction_states_at_300_K_per_cm3": 1.9e+19, "conduction_bottom_at": "Γ", "distance_to_the_next_conduction_band_eV": 0.3, "hole_mass_mₑ": 3.1, "hole_masses_by_direction_mₑ": {"along [101]": 2.1, "at 4° from [10−1]": 2.9, "along b": 8.3}, "hole_density_of_states_mass_mₑ": 5.5, "effective_density_of_valence_states_at_300_K_per_cm3": 3.2e+20, "valence_top_at": "near k = (0.3, 0, −0.16)", "distance_to_the_next_valence_band_eV": 0.08}, "structure": {"cell": {"a": 6.912, "b": 9.239, "c": 7.482, "beta": 113.98}, "sites": [["Sr", "4e", 0, 0.3301, 0.25], ["Ga", "4e", 0, 0.6864, 0.25], ["Ta", "4a", 0, 0, 0], ["O", "4e", 0, 0.062, 0.25], ["O", "8f", 0.0961, 0.2008, 0.5999], ["O", "8f", 0.2003, 0.4402, 0.9129]], "relaxed_in": "r²SCAN", "starting_structure": "a calculated one from the Alexandria database"}, "ground_state": {"method": "r²SCAN", "program": "dft", "energy_above_hull_meV_per_atom": 0, "magnetic_order": "none"}, "run_times": {"this_property": ["r²SCAN single point with band energies, 5 runs (16 atoms, 45 k-points): from 11 s (bands at 88 k-points) to 24 s (bands at 299 k-points) on 16 vCPUs (AMD EPYC), summing to 90 s.", "r²SCAN single point with band energies (16 atoms, 45 k-points, bands at 1 k-point): 7 s on 4 vCPUs (AMD EPYC).", "BoltzTraP2, band interpolation and Boltzmann transport (16 atoms, 7 bands, 590 irreducible k-points): 9 s on 4 vCPUs (Intel Xeon).", "Together these used 25 vCPU-minutes."]}}